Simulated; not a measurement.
{"material": "amorphous Zn₀.₆Y₀.₄O₀.₇₃N₀.₃₁ on InGaSb₂", "family": "amorphous insulators on silicon, germanium and other cubic channels", "design": {"channel": "InGaSb2", "host": "Zn", "guest": "Y", "share": 0.4, "nitrogen": 0.3}, "what": "one cell of amorphous Zn₀.₆Y₀.₄O₀.₇₃N₀.₃₁", "formula": "Y24Zn36N18O45", "method": "Quenched from the melt with the learned potential PET-MAD, which also gave the vibrations, and relaxed with its cell in r²SCAN (our DFT code). The gap with vibrations is from one snapshot, so its difference from the gap at rest is noisy. A gap is at Γ. It passes over one filled level for every 20 anions, and up to as many empty ones that are spread over fewer than ten atoms. The optical permittivity is from r²SCAN in VASP.", "check_against_measurements": {"summary": "This method failed its check, against internal photoemission from one group on 12 channels and photoemission from seven groups on silicon. Between channels, a change in the insulator's conduction edge over the channel's valence edge was 0.68 eV off (root mean square), where 0.5 was allowed and predicting no change gives 0.70. A change of insulator was 0.69 eV off for electrons, against 0.64, and 0.87 for holes, against 0.92. Without silica, both were about twice as far off as predicting no change. Against internal photoemission, the conduction edges of insulators other than silica lay 0.5 eV too low on silicon, on average, and 0.5 eV too high on germanium. Barriers for holes were 0.7 eV too high on average, and Al₂O₃'s and HfO₂'s on silicon 0.9 to 2.3 eV too high. Nine of the alloy channels weren't compared, SiGe among them. The channel's gap, which the barrier for electrons subtracts, is unchecked, as are the density, the permittivity and the bonds.", "properties": {}}, "caveats": ["By our own rule, a cell is partly crystallised if its cations' strongest Bragg peak is over half a perfect crystal's. Glassy ones have 0.15 to 0.4 of it, and some lie between.", "The hybrid's gaps of these glasses can miss those of real films by about 2 eV either way. Silica's is 9.9 eV against a measured 8.9 (Afanas'ev and Stesmans, 2000)."], "quench_ps": 14.4, "partly_crystallised": false, "density_g_cm3": 5.108, "optical_permittivity_zz": 4.53, "gap_ev": {"r2scan": 1.926, "hse06": 2.779, "dielectric_dependent_pbe0": 3.271, "dielectric_dependent_pbe0_with_vibrations": 3.083}, "cations": {"Y": {"anions_around": 5.792, "median_bond_angstrom": 2.282}, "Zn": {"anions_around": 3.389, "median_bond_angstrom": 1.978}}, "largest_force_left_ev_angstrom": 0.051, "structure_from_learned_potential": {"lattice_angstrom": [[12.103, 0.0, 0.0], [0.0, 12.103, 0.0], [0.0, 0.0, 12.103]], "sites_fractional": [["Y", 0.2847, 0.503, 0.4546], ["Y", 0.3387, 0.2272, 0.4319], ["O", 0.1404, 0.4099, 0.694], ["Y", 0.8482, 0.3155, 0.9095], ["N", 0.4794, 0.2405, 0.8594], ["O", 0.9978, 0.0543, 0.2211], ["O", 0.373, 0.0699, 0.51], ["Zn", 0.7625, 0.2676, 0.5286], ["Zn", 0.3189, 0.0606, 0.6526], ["O", 0.971, 0.2749, 0.3151], ["Zn", 0.1735, 0.7108, 0.9628], ["N", 0.7134, 0.1239, 0.4544], ["Y", 0.1443, 0.2923, 0.2436], ["N", 0.1327, 0.4683, 0.1812], ["N", 0.5257, 0.7232, 0.2176], ["N", 0.2832, 0.6877, 0.0714], ["Y", 0.9348, 0.5855, 0.8409], ["Zn", 0.6094, 0.2536, 0.9728], ["N", 0.011, 0.4295, 0.9143], ["Zn", 0.6525, 0.7337, 0.8729], ["O", 0.0553, 0.6455, 0.7154], ["O", 0.2638, 0.6466, 0.3204], ["Zn", 0.5261, 0.0739, 0.843], ["O", 0.124, 0.5972, 0.4731], ["Zn", 0.4723, 0.6264, 0.6653], ["Zn", 0.2619, 0.5298, 0.1147], ["O", 0.4807, 0.5071, 0.782], ["O", 0.8411, 0.4419, 0.7566], ["Y", 0.0579, 0.5886, 0.3036], ["O", 0.456, 0.5436, 0.408], ["O", 0.0814, 0.2272, 0.0787], ["Y", 0.0076, 0.0851, 0.6723], ["Y", 0.6152, 0.1875, 0.3048], ["Zn", 0.0757, 0.5274, 0.6083], ["Zn", 0.7134, 0.5209, 0.0207], ["Y", 0.9379, 0.8856, 0.1987], ["O", 0.6182, 0.5855, 0.596], ["N", 0.5635, 0.8772, 0.508], ["Zn", 0.1996, 0.7432, 0.4428], ["Zn", 0.2887, 0.017, 0.3056], ["O", 0.1481, 0.8185, 0.5835], ["O", 0.8825, 0.3471, 0.0894], ["Zn", 0.0328, 0.4283, 0.0681], ["Y", 0.8134, 0.5535, 0.4893], ["O", 0.7498, 0.1568, 0.9576], ["Y", 0.7594, 0.0055, 0.8394], ["Zn", 0.149, 0.4715, 0.8556], ["Zn", 0.0031, 0.7621, 0.6076], ["O", 0.3103, 0.9474, 0.1508], ["Zn", 0.5319, 0.462, 0.1296], ["N", 0.6454, 0.1005, 0.7344], ["N", 0.9128, 0.9433, 0.7543], ["Zn", 0.405, 0.3474, 0.9569], ["Zn", 0.6127, 0.7258, 0.5027], ["O", 0.2586, 0.585, 0.8453], ["Y", 0.4245, 0.0865, 0.1069], ["O", 0.2608, 0.3375, 0.875], ["O", 0.9209, 0.2226, 0.5569], ["O", 0.318, 0.5829, 0.6139], ["Y", 0.2172, 0.8001, 0.2009], ["Y", 0.9862, 0.8893, 0.9267], ["Y", 0.1526, 0.0526, 0.0981], ["O", 0.9517, 0.4452, 0.5451], ["Zn", 0.4084, 0.5714, 0.9179], ["O", 0.0713, 0.0495, 0.9291], ["Zn", 0.5383, 0.8713, 0.2357], ["Y", 0.325, 0.4223, 0.7152], ["O", 0.2902, 0.1019, 0.976], ["O", 0.3814, 0.3652, 0.5556], ["Zn", 0.5447, 0.8794, 0.6724], ["O", 0.8374, 0.9335, 0.0317], ["N", 0.8179, 0.9233, 0.3363], ["O", 0.5093, 0.7057, 0.9435], ["O", 0.8938, 0.5326, 0.3268], ["N", 0.2729, 0.8846, 0.391], ["O", 0.5684, 0.2022, 0.1172], ["N", 0.4022, 0.469, 0.0529], ["O", 0.0898, 0.8823, 0.0887], ["O", 0.0189, 0.7121, 0.937], ["O", 0.536, 0.9906, 0.9834], ["Zn", 0.3306, 0.1786, 0.8347], ["Zn", 0.6594, 0.0741, 0.5874], ["N", 0.2812, 0.1621, 0.2528], ["Zn", 0.9532, 0.3474, 0.6804], ["Zn", 0.0218, 0.3254, 0.4629], ["Zn", 0.8282, 0.8068, 0.435], ["O", 0.0338, 0.0368, 0.4982], ["O", 0.7493, 0.6089, 0.8943], ["Zn", 0.8068, 0.8301, 0.6861], ["Zn", 0.1529, 0.9496, 0.4748], ["O", 0.0514, 0.7638, 0.2802], ["O", 0.4192, 0.7642, 0.7235], ["O", 0.96, 0.2231, 0.7903], ["O", 0.4919, 0.2908, 0.3742], ["O", 0.2324, 0.8415, 0.859], ["Zn", 0.2035, 0.9965, 0.8467], ["O", 0.4228, 0.9834, 0.755], ["Zn", 0.5819, 0.2468, 0.7334], ["Zn", 0.4165, 0.9148, 0.464], ["Y", 0.8178, 0.3901, 0.2544], ["Y", 0.11, 0.2323, 0.8946], ["O", 0.783, 0.173, 0.2232], ["N", 0.5693, 0.016, 0.2497], ["Zn", 0.9325, 0.1963, 0.1532], ["N", 0.2017, 0.1183, 0.7402], ["Y", 0.7046, 0.0521, 0.1018], ["O", 0.7125, 0.6727, 0.3902], ["Y", 0.2356, 0.7168, 0.714], ["Y", 0.418, 0.8566, 0.8855], ["Zn", 0.4213, 0.6595, 0.3125], ["Y", 0.5515, 0.4179, 0.4872], ["N", 0.8558, 0.7299, 0.5695], ["N", 0.6757, 0.4952, 0.17], ["O", 0.1855, 0.3439, 0.418], ["O", 0.7253, 0.39, 0.419], ["O", 0.6485, 0.347, 0.6349], ["Y", 0.8974, 0.0969, 0.3843], ["N", 0.6698, 0.8498, 0.774], ["Zn", 0.6665, 0.9634, 0.3922], ["O", 0.6793, 0.39, 0.921], ["Zn", 0.6535, 0.6296, 0.2528], ["Y", 0.6652, 0.4854, 0.76], ["Zn", 0.4389, 0.7007, 0.0898]]}, "structure_after_r2scan": {"lattice_angstrom": [[11.865, -0.043, -0.099], [-0.043, 12.239, -0.012], [-0.099, -0.012, 12.223]], "sites_fractional": [["Y", 0.2813, 0.5044, 0.4501], ["Y", 0.3374, 0.2269, 0.4348], ["O", 0.1323, 0.4146, 0.6904], ["Y", 0.8525, 0.3145, 0.9097], ["N", 0.4819, 0.237, 0.8577], ["O", 0.9995, 0.0547, 0.227], ["O", 0.3728, 0.0701, 0.5112], ["Zn", 0.7674, 0.2734, 0.5277], ["Zn", 0.3199, 0.0578, 0.6517], ["O", 0.9656, 0.2757, 0.3182], ["Zn", 0.1809, 0.7035, 0.9565], ["N", 0.7146, 0.1278, 0.4557], ["Y", 0.1405, 0.2881, 0.2469], ["N", 0.1354, 0.4617, 0.187], ["N", 0.5248, 0.7263, 0.2155], ["N", 0.2783, 0.6825, 0.0774], ["Y", 0.9393, 0.5823, 0.8404], ["Zn", 0.6116, 0.2526, 0.9743], ["N", 0.0146, 0.4288, 0.9187], ["Zn", 0.6596, 0.7291, 0.8724], ["O", 0.0541, 0.6475, 0.7128], ["O", 0.2618, 0.6516, 0.3224], ["Zn", 0.5267, 0.075, 0.8414], ["O", 0.1182, 0.5972, 0.468], ["Zn", 0.4751, 0.6243, 0.661], ["Zn", 0.2603, 0.526, 0.1123], ["O", 0.4819, 0.505, 0.7767], ["O", 0.8466, 0.4377, 0.7583], ["Y", 0.0597, 0.5909, 0.2968], ["O", 0.4541, 0.5393, 0.4002], ["O", 0.0701, 0.2228, 0.0815], ["Y", 0.0071, 0.0873, 0.675], ["Y", 0.6135, 0.1872, 0.3043], ["Zn", 0.0696, 0.5338, 0.6037], ["Zn", 0.7137, 0.5152, 0.0171], ["Y", 0.935, 0.8882, 0.2063], ["O", 0.6207, 0.5826, 0.5918], ["N", 0.5646, 0.875, 0.5063], ["Zn", 0.1899, 0.7463, 0.4383], ["Zn", 0.2888, 0.0194, 0.3084], ["O", 0.1486, 0.8183, 0.5813], ["O", 0.8769, 0.3505, 0.091], ["Zn", 0.0318, 0.4257, 0.0717], ["Y", 0.8133, 0.5579, 0.4845], ["O", 0.7525, 0.1557, 0.963], ["Y", 0.7617, 0.0079, 0.8445], ["Zn", 0.1532, 0.4664, 0.857], ["Zn", 0.9993, 0.7671, 0.6128], ["O", 0.3057, 0.9531, 0.1497], ["Zn", 0.5296, 0.4609, 0.1257], ["N", 0.6509, 0.104, 0.7367], ["N", 0.9141, 0.943, 0.7587], ["Zn", 0.404, 0.3416, 0.9525], ["Zn", 0.6163, 0.7255, 0.5012], ["O", 0.2599, 0.5847, 0.8414], ["Y", 0.4186, 0.0927, 0.1082], ["O", 0.2616, 0.3361, 0.8619], ["O", 0.9262, 0.2266, 0.5625], ["O", 0.3161, 0.5823, 0.6095], ["Y", 0.2179, 0.8022, 0.1997], ["Y", 0.984, 0.8842, 0.9354], ["Y", 0.1472, 0.0515, 0.1019], ["O", 0.946, 0.4462, 0.5434], ["Zn", 0.4143, 0.5656, 0.9131], ["O", 0.0781, 0.0398, 0.9314], ["Zn", 0.5369, 0.8728, 0.2366], ["Y", 0.3217, 0.4247, 0.7085], ["O", 0.2834, 0.1361, 0.9884], ["O", 0.3803, 0.3675, 0.5536], ["Zn", 0.5476, 0.8808, 0.6667], ["O", 0.8334, 0.9313, 0.0372], ["N", 0.8166, 0.9262, 0.3407], ["O", 0.5117, 0.6998, 0.9432], ["O", 0.8933, 0.5363, 0.3236], ["N", 0.2702, 0.8861, 0.3886], ["O", 0.5671, 0.2051, 0.1178], ["N", 0.3987, 0.4649, 0.0448], ["O", 0.0836, 0.882, 0.0942], ["O", 0.0215, 0.7113, 0.9351], ["O", 0.5337, 0.9941, 0.9828], ["Zn", 0.3314, 0.1735, 0.8334], ["Zn", 0.6663, 0.0847, 0.5904], ["N", 0.2814, 0.163, 0.2574], ["Zn", 0.9643, 0.3488, 0.6837], ["Zn", 0.0204, 0.3291, 0.4648], ["Zn", 0.8275, 0.8143, 0.4417], ["O", 0.0339, 0.0383, 0.5029], ["O", 0.7535, 0.6049, 0.8924], ["Zn", 0.803, 0.8338, 0.6921], ["Zn", 0.1547, 0.9518, 0.4772], ["O", 0.0515, 0.7666, 0.284], ["O", 0.4247, 0.761, 0.7169], ["O", 0.9647, 0.2203, 0.7957], ["O", 0.4922, 0.2893, 0.3765], ["O", 0.2445, 0.8365, 0.8585], ["Zn", 0.1997, 0.9837, 0.8383], ["O", 0.4276, 0.9805, 0.7497], ["Zn", 0.5832, 0.2477, 0.7329], ["Zn", 0.4147, 0.9132, 0.4635], ["Y", 0.8169, 0.3935, 0.2552], ["Y", 0.1168, 0.2255, 0.9048], ["O", 0.7812, 0.1671, 0.2237], ["N", 0.5658, 0.0175, 0.2507], ["Zn", 0.9241, 0.1967, 0.1534], ["N", 0.2025, 0.1099, 0.7433], ["Y", 0.6991, 0.0497, 0.1023], ["O", 0.7114, 0.6743, 0.3864], ["Y", 0.2383, 0.7162, 0.7107], ["Y", 0.4365, 0.8531, 0.8766], ["Zn", 0.4228, 0.6615, 0.3132], ["Y", 0.5517, 0.4183, 0.4854], ["N", 0.8472, 0.7342, 0.5736], ["N", 0.676, 0.4975, 0.1666], ["O", 0.1836, 0.3425, 0.4191], ["O", 0.7268, 0.3925, 0.4183], ["O", 0.6491, 0.3461, 0.6336], ["Y", 0.899, 0.0983, 0.3858], ["N", 0.6633, 0.8532, 0.7837], ["Zn", 0.6645, 0.9673, 0.3958], ["O", 0.68, 0.3876, 0.9169], ["Zn", 0.653, 0.6295, 0.2493], ["Y", 0.6686, 0.4817, 0.7561], ["Zn", 0.4377, 0.6984, 0.0867]]}, "run_times": ["r²SCAN and HSE06 on the channel's crystal in our DFT code (8 atoms): 296 s on 16 vCPUs (Intel Xeon).", "melt, quench and vibrations of the glass with PET-MAD, 6 runs (123 atoms): 1,977 to 2,168 s each on 4 vCPUs (AMD EPYC).", "r²SCAN relaxation of the glass in our DFT code, 6 runs (123 atoms): 264 to 747 s each on 16 vCPUs (AMD EPYC, Intel Xeon).", "levels of the glass in our DFT code, once with HSE06 and twice with dielectric-dependent PBE0, 6 runs (123 atoms): 520 to 1,004 s each on 16 vCPUs (AMD EPYC, Intel Xeon).", "melt and quench of the insulator on the channel with PET-MAD, 10 runs (303 atoms): 586 to 1,377 s each on 16 vCPUs (AMD EPYC, Intel Xeon).", "r²SCAN relaxation of the stack in our DFT code, 10 runs (303 atoms): 472 to 1,339 s each on 16 vCPUs (AMD EPYC, Intel Xeon)."]}